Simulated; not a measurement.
{"formula": "C14H20Cl2N2Na2O7S2", "space_group": "C2", "property": "spin–orbit splittings at the band edges", "method": {"name": "r²SCAN with spin–orbit coupling", "program": "dft", "known_error": "In our tests on 11 semiconductors with no atom heavier than tellurium, r²SCAN's split-off energies were typically 5% under the measured ones (in Carrier and Wei, arXiv:cond-mat/0403409), while its gaps are usually too narrow, and its spin splittings have had only one test against measurement (Sakano et al., arXiv:1205.3005)."}, "notes": ["The bands, and so the gap, were made self-consistent with spin–orbit coupling, with no atom moved.", "Coordinates of k are in the reciprocal axes of the conventional cell.", "The remaining notes are on the crystal's structure and ground state.", "The gap in r²SCAN+rVV10 is typically 20 to 30% too narrow, by our tests."], "values": {"r²SCAN_gap_without_the_coupling_eV": 3.74, "r²SCAN_gap_with_the_coupling_eV": 3.74, "valence_top_at": "near k = (0, 0.25, 0.5)", "conduction_bottom_at": "near k = (0.38, 0, 0.25)", "valence_spin_splitting_meV": 1, "conduction_spin_splitting_meV": 0}, "structure": {"cell": {"a": 10.746, "b": 6.477, "c": 14.363, "beta": 100.43}, "sites": [["Na", "4c", 0.1442, -0.002, 0.9748], ["C", "4c", 0.0427, 0.8678, 0.6962], ["C", "4c", 0.0972, 0.8837, 0.3361], ["C", "4c", 0.1398, 0.4165, 0.5971], ["C", "4c", 0.146, 0.9651, 0.4252], ["C", "4c", 0.1854, 0.8204, 0.2805], ["C", "4c", 0.1851, 0.3377, 0.6866], ["C", "4c", 0.2247, 0.4803, 0.5407], ["O", "2a", 0, 0.2732, 0], ["O", "4c", 0.0593, 0.8691, 0.1061], ["O", "4c", 0.2068, 0.6738, 0.9093], ["O", "4c", 0.2457, 0.1625, 0.8666], ["N", "4c", 0.0422, 0.529, 0.1683], ["H", "4c", 0.0165, 0.3663, 0.0546], ["H", "4c", 0.0385, 0.4295, 0.5734], ["H", "4c", 0.071, 0.7079, 0.7114], ["H", "4c", 0.0739, 0.955, 0.7612], ["H", "4c", 0.0929, 0.9259, 0.6421], ["H", "4c", 0.0803, 0.0181, 0.469], ["H", "4c", 0.1202, 0.2902, 0.7318], ["H", "4c", 0.1278, 0.6098, 0.8774], ["H", "4c", 0.1916, 0.5422, 0.4704], ["H", "4c", 0.2527, 0.7074, 0.8591], ["S", "4c", 0.1374, 0.7171, 0.1648], ["Cl", "4c", 0.1159, 0.3354, 0.2445]], "relaxed_in": "r²SCAN+rVV10", "starting_structure": "a measured one from the Crystallography Open Database"}, "ground_state": {"method": "r²SCAN+rVV10", "program": "dft", "energy_above_hull_meV_per_atom": 270, "magnetic_order": "none"}, "notes_on_the_results": {"notes": ["Without the coupling, neither edge is a threefold level that lies clear of the other bands, so no split-off energy is given.", "Spins at the valence edge: the band's two branches lie within 1 meV of each other. The edge is a valley away from the k-points at which time reversal makes them meet, so it has no linear coefficient.", "Spins at the conduction edge: the band's two branches lie within 1 meV of each other. The edge is a valley away from the k-points at which time reversal makes them meet, so it has no linear coefficient.", "The remaining notes are on the crystal's structure and ground state.", "Its volume ends 5% smaller than in the measured structure from which it began. The calculation leaves out thermal and zero-point expansion."]}, "run_times": {"this_property": ["r²SCAN single point, 2 runs (49 atoms): 11 s (24 k-points) and 23 s (96 k-points) on 16 vCPUs (AMD EPYC).", "r²SCAN single point with band energies, 3 runs (49 atoms, 24 k-points): from 12 s (bands at 11 k-points) to 23 s (bands at 35 k-points) on 16 vCPUs (AMD EPYC), summing to 57 s.", "r²SCAN+SOC single point with band energies (49 atoms, 24 k-points, with a search for the band edges over many further k-points): 83 s on 16 vCPUs (AMD EPYC).", "Together these used 46 vCPU-minutes."]}}